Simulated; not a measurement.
{"formula": "CaCO3", "space_group": "Pnma", "property": "point defect", "of": {"defect": "Li on Ca's site"}, "method": {"name": "HSE06 supercell at one k-point, with the atoms held where r²SCAN left them after a search in PBEsol, and corrected for its size", "program": "VASP 6.6.1, with our DFT code for the band gap and the permittivities, and pydefect 0.10.1 for the correction", "known_error": "Only two deep acceptors' levels were checked, which were 0.06 and 0.13 eV deeper than measured; it binds localised holes less deeply than our study in r²SCAN, by up to 2 eV in the widest gaps."}, "notes": ["Charges from +1 to −1 were calculated, in a supercell of 80 atoms whose images lie 9.9 Å apart. There, at one mean-value k-point, away from Γ, VASP relaxed eleven defect structures with PBEsol, and then, with r²SCAN, the best at each charge that the defect held. A relaxation stops, often at its first step in the second functional, once it is predicted to gain under 4 meV more in the first or 8 meV in the second, and that gain is counted. One that runs out of steps may have up to 50 meV left. The size correction (after Kumagai and Oba) uses a static permittivity of 6.9 to 12.1 by axis.", "Only the nearest neighbours are listed, so longer bonds may be left out.", "The remaining notes are on the crystal's structure and ground state.", "The gap in r²SCAN is typically 20 to 30% too narrow, by our tests."], "caution": "Some of these results are doubtful; see the notes after them.", "values": {"host_band_gap_eV": 6.22, "stable_charges": [0, -1], "further_charges_may_be_stable": true, "transition_levels": [{"charges": "0/-1", "above_valence_band_eV": 0.69, "below_conduction_band_eV": 5.53}]}, "structure": {"cell": {"a": 5.694, "b": 4.956, "c": 7.945}, "sites": [["Ca", "4c", 0.2404, 0.25, 0.0848], ["C", "4c", 0.0866, 0.25, 0.7377], ["O", "4c", 0.0972, 0.25, 0.5769], ["O", "8d", 0.0884, 0.0258, 0.8195]], "relaxed_in": "r²SCAN", "starting_structure": "a measured one from the Crystallography Open Database"}, "ground_state": {"method": "r²SCAN", "program": "our DFT code", "energy_above_hull_meV_per_atom": 0, "magnetic_order": "none"}, "notes_on_the_results": {"notes": ["VASP then ran HSE06 on two of the defect's structures and on the perfect cell, with the atoms held. Those are the states that were stable in r²SCAN or might become so, and the hybrid hasn't tested any other charge. The valence-band top is the perfect cell's highest level, moved by r²SCAN's step from its k-point to the true top, and the gap of 6.2 eV is HSE06's by our DFT code.", "As the Fermi level rises through the gap, the defect's charge goes from 0 to −1. (0/−1) lies 0.69 eV above the valence-band top and 5.53 eV below the conduction-band bottom. No positive state was found to be stable in the gap (but no starting structure put a second hole into the first one's distortion).", "Counting from the valence-band top, the study from r²SCAN's energies, in the same gap, has (0/−1) at 1.72 eV. That study's energy at a charge of 0 isn't plain r²SCAN's, whose self-interaction tends to spread a carrier. The trapped hole's energy is taken from its orbital, as calculated in the same structure without that carrier.", "At a charge of −1, it has 5 O at 2.05 to 2.70 Å and 2 C at 2.68 to 2.72 Å, where Ca had 9 O at 2.40 to 2.65 Å and 3 C at 2.89 to 2.93 Å (of which 1 C is now 3.41 Å away and 4 O are now 2.94 to 3.11 Å away), and lies 0.6 Å off the site. At a charge of 0, with one unpaired electron and 73% of the atoms' spin on two O, it has 5 O at 2.00 to 2.61 Å and 2 C at 2.62 to 2.70 Å, where Ca had 9 O at 2.40 to 2.65 Å and 3 C at 2.89 to 2.93 Å (of which 1 C is now 3.67 Å away and 4 O are now 2.82 to 3.48 Å away), and lies 0.8 Å off the site.", "With self-interaction taken out, the study in r²SCAN traps a hole 1.72 eV from the valence-band top, at a charge of 0. Methods can differ by half an eV or more on such a carrier, even on one structure.", "HSE06 often makes so wide a gap too narrow, by a few tenths of an eV or, in the widest, by over 2 eV, so levels may lie further from one edge or both than is given, and one just inside the true gap may be missed."]}, "run_times": {"this_property": ["Our DFT code, r²SCAN single point (20 atoms, 54 k-points): 15 s on 4 vCPUs (Intel Xeon).", "Our DFT code, HSE06 single point with band energies (20 atoms, 24 k-points, bands at 1 k-point): 47 s on 16 vCPUs (Intel Xeon).", "Our DFT code, r²SCAN single point with band energies (20 atoms, 90 k-points, bands at 4 k-points): 27 s on 4 vCPUs (Intel Xeon).", "Our DFT code, r²SCAN DFPT Γ-point phonons, permittivity and Born charges with their ground state (20 atoms, 54 k-points, further k-points of its own for the field's response): 48 s on 16 vCPUs (Intel Xeon).", "pydefect, finite-size charge corrections, 20 runs: 2 to 5 s each on 4 vCPUs, summing to 56 s.", "Its runs, timed or not, include those on the perfect crystal, and the semilocal search for the defect's structures."]}}